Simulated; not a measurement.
{"formula": "MnFe3Si8", "space_group": "P4/mmm", "property": "magnetocrystalline anisotropy and orbital moments", "method": {"name": "r²SCAN with spin–orbit coupling, in the projected form, by second variation, summed by tetrahedra", "program": "dft", "known_error": "On 20 ferromagnetic metals in our tests, given their measured structures and orders, it had the measured easy direction for 16 and the anisotropy constant within a factor of two for 10, but another order can reverse its sign. r²SCAN has no unique form for spins that can tilt. On 60 random magnets with small cells, in the DFT code but with smearing, older PAW data and coarser k-meshes, the spin–orbit part in its multicollinear form, which we trust less, differed from the projected form's by a median of 21%, and had the other sign for 6. In the projected form, second variation came within 10% of self-consistent runs for 56 of the 58 of those that had both."}, "notes": ["The anisotropy is for 0 K, and includes the dipolar energy. We haven't tested the orbital moments against measurements.", "An element's sites are numbered as they come in the structure.", "The remaining notes are on the crystal's structure and ground state.", "r²SCAN puts the magnetic metals Cr, Fe and Co too low in energy beside many of their compounds, so one that has been made can seem unstable, most of all where that element is among its competing phases.", "r²SCAN can give a metal moments that are too large, or that the real one lacks, and can choose the wrong order."], "caution": "The crystal's structure or ground state is in some doubt; see the notes after the results.", "values": {"anisotropy_constant_MJ_per_m3": -0.12, "anisotropy_energy_meV_per_magnetic_atom": -0.11, "easy_plane_at_right_angles_to": "c", "direction_is_clear_of_the_k_point_error": true, "spin_magnetisation_T": 0.1, "orbital_moments_μB": {"spins along c": {"Mn": 0.005, "Fe1": -0.002, "Fe2": -0.002}, "spins along a": {"Mn": 0.031, "Fe1": -0.003, "Fe2": -0.003}}}, "structure": {"cell": {"a": 2.699, "c": 20.408}, "sites": [["Mn", "1a", 0, 0, 0], ["Fe", "1b", 0, 0, 0.5], ["Fe", "2g", 0, 0, 0.2508], ["Si", "2h", 0.5, 0.5, 0.0681], ["Si", "2h", 0.5, 0.5, 0.1831], ["Si", "2h", 0.5, 0.5, 0.318], ["Si", "2h", 0.5, 0.5, 0.4326]], "relaxed_in": "r²SCAN", "starting_structure": "a calculated one from the Materials Project"}, "ground_state": {"method": "r²SCAN", "program": "dft", "energy_above_hull_meV_per_atom": 67, "magnetic_order": "ferromagnetic", "kind_of_order_is_decided_in_this_method": false}, "notes_on_the_results": {"notes": ["Spin–orbit coupling is added to the collinear state by second variation. In r²SCAN the spin moments within atomic spheres are Mn 0.75, Fe1 0.19, Fe2 0.20 μB.", "The spins lie in the plane at right angles to c. Along c they cost 0.114 meV per magnetic atom more, so K = −0.122 MJ/m³, to within about 0.005 from the k-points and how they are summed.", "In meV per magnetic atom, the energy along a less that along c is made of −0.115 from spin–orbit coupling in second variation with smearing, +0.009 from removing the smearing and −0.007 from the dipolar fields between the atoms (without a sample's shape). Half the change in each element's spin–orbit energy is Mn −0.120, Fe +0.005, Si +0.000. That splits what two elements cause together equally between them, and would add up to the first part if second order were exact.", "Orbital moments are means over a site's atoms, projected on orthogonalised (Löwdin) atomic orbitals, in second variation, and positive where parallel to the atom's spin.", "The anisotropy field 2|K|/M would be 3.14 T, but no field, magnetic hardness or energy product is given as a value where μ₀M is under 0.2 T.", "The dipolar part is summed over the spin density of the run without spin–orbit coupling. It leaves out each atom's field on itself, taking an atom to be all the points that lie nearest to it. With touching spheres as the atoms, it would be −0.006 meV per magnetic atom, in place of −0.007.", "In its projected form, r²SCAN sees the spin density only along the direction that is being tested, so a tilt of the spins away from that direction has no exchange field.", "The finest k-mesh has 1,936 points. The directions' energies are summed on it by tetrahedra, which have no smearing but converge more slowly with the k-mesh. The density, the spin and orbital moments and the elements' shares have a Gaussian smearing of 0.1 eV. The PAW data and the cutoff, of 561 eV, are the defaults of the DFT code.", "The remaining notes are on the crystal's structure and ground state.", "The magnetic order is undecided, since the lowest states are too close to rank with confidence."]}, "run_times": {"this_property": ["r²SCAN single point (12 atoms, 242 k-points, spin-polarised): 64 s on 4 vCPUs (Intel Xeon).", "NumPy and SciPy, dipolar sum over the spin density: 15 s on 4 vCPUs (Intel Xeon).", "r²SCAN single point with force-theorem magnetic anisotropy, continued from the converged state, 2 runs (12 atoms, 242 k-points, spin-polarised): 2.4 min and 5.6 min (1,936-point k-mesh for the non-self-consistent bands) on 4 vCPUs (Intel Xeon).", "Together these used 37 vCPU-minutes."]}}